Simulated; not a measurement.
{"formula": "Ca2MgAsP", "space_group": "Cmc2_1", "property": "elastic stiffness", "method": {"name": "r²SCAN, from the stresses under strains of about 1% with the atoms relaxed, at 0 K", "program": "dft", "known_error": "In our tests of r²SCAN on semiconductors and insulators without moments, the bulk modulus was typically 6% from the measured one (167 crystals), and the shear modulus 4%, mostly too high (57)."}, "notes": ["The constants are the independent ones, in Voigt's notation, with x along a and y in the plane of a and b.", "The first three moduli are a polycrystal's, as Hill's means of Reuss's and Voigt's bounds, and they give the sound speeds and the Debye temperature. The hydrostatic bulk modulus is a single crystal's, in the limit of zero pressure. The minimum conductivity is Cahill's estimate of what vibrations alone would carry in the same solid fully disordered, at high temperature, and isn't the crystal's.", "An elastically stable crystal can still have unstable vibrations.", "The remaining notes are on the crystal's structure and ground state.", "The gap in r²SCAN is typically 20 to 30% too narrow, by our tests."], "values": {"bulk_modulus_GPa": 48.8, "shear_modulus_GPa": 32.3, "young_modulus_GPa": 79.3, "poisson_ratio": 0.23, "elastically_stable": true, "elastic_constants_GPa": {"C11": 118, "C12": 32.7, "C13": 28.9, "C22": 91.3, "C23": 34.5, "C33": 56.8, "C44": 33.6, "C55": 41.6, "C66": 38.0}, "density_g_per_cm3": 2.88, "hydrostatic_bulk_modulus_GPa": 46.6, "bulk_modulus_bounds_GPa": [46.6, 51.0], "shear_modulus_bounds_GPa": [30.5, 34.0], "universal_anisotropy_index": 0.66, "bulk_over_shear_modulus": 1.51, "young_moduli_along_x_y_z_GPa": [101, 68.1, 41.2], "linear_compressibilities_along_x_y_z_per_TPa": [4.05, 4.71, 12.7], "longitudinal_sound_speed_km_per_s": 5.65, "transverse_sound_speed_km_per_s": 3.35, "mean_sound_speed_km_per_s": 3.71, "debye_temperature_K": 381, "minimum_lattice_thermal_conductivity_W_per_m_K": 0.82}, "structure": {"cell": {"a": 4.247, "b": 16.158, "c": 7.083}, "sites": [["Ca", "4a", 0, 0.033, 0], ["Ca", "4a", 0, 0.1985, 0.3265], ["Mg", "4a", 0, 0.4036, 0.1537], ["As", "4a", 0, 0.1766, 0.7508], ["P", "4a", 0, 0.4411, 0.7929]], "relaxed_in": "r²SCAN", "starting_structure": "a calculated one from the Open Quantum Materials Database"}, "ground_state": {"method": "r²SCAN", "program": "dft", "energy_above_hull_meV_per_atom": 11, "magnetic_order": "none"}, "notes_on_the_results": {"notes": ["The remaining notes are on the crystal's structure and ground state.", "The crystal lies 11 meV per atom above another structure of this formula, one from OQMD in space group Cmc2_1 too but with its atoms arranged differently."]}, "run_times": {"this_property": ["r²SCAN relaxation in a fixed cell for the elastic constants, 6 runs (10 atoms, 80 k-points, 4 steps): 9 to 21 s each on 16 vCPUs (AMD EPYC), summing to 92 s.", "r²SCAN relaxation in a fixed cell for the elastic constants (10 atoms, 80 k-points, 3 steps): 35 s on 4 vCPUs (AMD EPYC).", "Together these used 27 vCPU-minutes."]}}